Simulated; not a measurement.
{"property": "core-level binding energies and their shifts (XPS)", "surface": "hydroxylated monoclinic ZrO₂(001), with 7.5 bridging OH per nm²", "species": "What this step leaves on the surface.", "step": "Co-reactant's ligand exchange, on hydroxylated monoclinic ZrO₂(001), with 7.5 bridging OH per nm²: first HfCl₄ binds at O–H and loses Cl as HCl; and in this step H₂O replaces the grafted group's Cl with OH, releasing HCl", "equation": "O–HfCl₃* + H₂O → O–HfCl₂(OH)* + HCl", "notation": "A star marks what is bound to the surface. The atoms before a grafted atom count the surface's hydrogens that its ligands have taken, and it may be bonded to more.", "molecules": ["HfCl₄, hafnium tetrachloride", "H₂O, water", "HCl, hydrogen chloride"], "structure_from": "r²SCAN+rVV10 in our DFT code relaxed it, after a search with a learned potential. In that functional the step's energy is -0.04 eV, where a negative one is downhill. That doesn't show that the step occurs, and the product may have lower forms.", "series": ["Core levels after a step on several surfaces: first HfCl₄ binds at X–H and loses Cl as HCl; and in this step H₂O replaces the grafted group's Cl with OH, releasing HCl, changing the surface", "Core levels after a step on hydroxylated monoclinic ZrO₂(001), with 7.5 bridging OH per nm²: first MCl₄ binds at O–H and loses Cl as HCl; and in this step H₂O replaces the grafted group's Cl with OH, releasing HCl, changing the central atom M", "Core levels after a step on hydroxylated monoclinic ZrO₂(001), with 7.5 bridging OH per nm²: first HfL₄ binds at O–H and loses L as HL; and in this step H₂O replaces the grafted group's L with OH, releasing HL, changing the ligand L"], "slab": "The slab was cut from the bulk crystal, with 4 trilayers, of which the lowest is held. Water was split on it, at places that were sought with the learned potential PET-MAD and ranked in r²SCAN+rVV10. Its back has the same ending, which is held too. Here its cell has 73 O, 32 Zr, 16 H, Hf and 2 Cl in all, on 1.07 nm², which makes 0.93 of the added species per nm².", "definition": "A binding energy is the energy that takes one electron out of that atom's core shell, with the other electrons relaxed and the nuclei held, as in the main line of an X-ray photoelectron spectrum (XPS). It counts from the clean face's vacuum level, with the substrate's own lines held where they are on the clean face, as spectra are aligned in practice. A measured spectrum counts from the sample's Fermi level, and so lies several eV lower, so it's the distances between the lines here, the substrate's included, that compare with one. A shift is this line less the other, so that a positive one is a higher binding energy. Its initial-state part is the change in the depth of the shell's Kohn–Sham level without a hole, and its final-state part is the rest, which is negative where the hole is better screened. Satellites, multiplets and vibrations are left out.", "method": "Plane-wave PAW DFT in VASP 6.6.1, in r²SCAN, HSE06 and PBEsol, all on that one structure, with a cutoff of 450 eV, real-space projectors, Gaussian smearing of 0.05 eV, the Γ point, and the Coulomb kernel cut off across the vacuum. The PAW files are O, Zr_sv, H, Hf_sv_GW and Cl_GW. Each energy is the difference of two self-consistent total energies, with and without the hole (ΔSCF). The hole is spherical and has no spin, and the rest of the core is frozen. The runs have no spin. The electron leaves the slab. Our own classical correction turns the thin slab, with a hole in every cell, into a thick solid with one hole. It treats the hole as a charge in a layered dielectric (after Komsa and Pasquarello, Phys. Rev. Lett. 110, 095505, 2013), whose permittivity is the slab's own answer to a field in r²SCAN. With a hole the bands' fillings are held, with few or no empty bands, so VASP's warnings of too few bands and of their order are expected. The energy is minimised until a step gains under 3 meV, or for at most 16 steps (twice, if those still gain over 30), in PBEsol from the ground state's orbitals, and then in each other functional from the last one's. That aims at the state which grows out of the ground state, though where the hole pulls an empty level down, electrons can drift into it. Charges are Bader's, from critic2, and count the hole's own. They're only a rough guide to a shift, since a hole makes its atom's basin swell, and the border between two atoms of one element moves easily. So a species' gain of Bader electrons overstates what the hole draws from the slab, most of all where its atom is bonded to the surface. A bond here is a distance within about 0.4 Å of the sum of two covalent radii.", "scale": "The calculation gives only differences, so each functional is made to match one measured line of each element, which no shift depends on: Hf 4f7/2 at 14.2 eV from the Fermi level in hafnium (as given by the X-Ray Data Booklet), with HSE06 made to match r²SCAN on HfCl4 gas instead; O 1s at 539.9 eV in H2O gas (as given by Ozaki et al., 2016); Cl 2p3/2 at 207.39 eV in HCl gas (as given by Beach, 1985); Zr 3d5/2 at 178.8 eV from the Fermi level in zirconium (as given by the X-Ray Data Booklet), with HSE06 made to match r²SCAN on ZrCl4 gas instead. ", "known_errors": "Our lab check was on OH, water and small molecules on oxides, half of them on TiO₂. r²SCAN missed 14 measured shifts between two lines of one element in one sample by 0.30 eV on average, or 11% of their mean size (HSE06 by 0.31 eV and PBEsol by 0.29 eV), and by 1.1 at most, and had the right sign in 14 of the 14 of 0.2 eV or more. It missed 4 distances between lines of unlike elements by 0.34 eV on average, or 0.16% (HSE06 by 0.26 eV and PBEsol by 0.53 eV), and by 0.5 at most. That met our own marks. It had no case like this one, with such a species on this sort of substrate, so these values' errors may be larger. A transition metal's own line in a compound is less sure: r²SCAN missed 6 measured shifts of Ti, Cr, Fe and Co between gases by 0.45 eV on average, or 18% (HSE06 by 0.30 eV). The scale of Hf and Zr is set in a metallic crystal, and carries over to other materials less well. On such scales r²SCAN's binding energies of gases were off from measurements by -0.1 to +0.1 eV for Sn, -1.2 to -0.3 eV for Ti, -1.1 to -0.3 eV for Cr, +0.3 to +0.4 eV for Fe and +0.2 to +0.9 eV for Co (at most 0.3%), and no other element was tested. A distance between such a line and another element's has that error too, and shifts between like compounds should be surer. On the molecules by which we chose the PAW files, r²SCAN's shifts differed on average from those of all-electron PySCF, whose whole core relaxes, by 0.04 eV for Hf (2%; 3 molecules; 0.25 eV in the final-state part alone), 0.03 eV for O (2%; 8 molecules; 0.05 eV in the final-state part alone), 0.09 eV for Cl (3%; 7 molecules; 0.03 eV in the final-state part alone) and 0.05 eV for Zr (2%; 4 molecules; 0.05 eV in the final-state part alone). In tests on a few insulators and semiconductors, a line moved by 0.03 eV on average and 0.16 at most with the holes twice as far apart, at the same coverage (21 holes, in PBEsol); by 0.03 eV on average and 0.10 at most with a thicker slab (9 holes, in PBEsol); by 0.01 eV on average and 0.08 at most with a finer k-mesh (15 holes, in PBEsol); by 0.03 eV on average and 0.13 at most with a cutoff of 600 eV and exact projectors (9 holes, in r²SCAN). Between our thin slabs of one compound, the distance of the substrate's own lines from each other varies by up to about 0.4 eV (0.7 in SrTiO₃). No shift of a surface species from a free molecule was checked against measurements, and such a one also has the error of the face's vacuum level. The lines are for this coverage, and include the field of the species in the other cells. In three PBEsol tests outside metals, a quarter of the coverage moved a line by 0.14 to 0.37 eV, or 14 to 27% of the species' change to the vacuum level. A line also depends on its structure: bonds 0.02 Å shorter moved one molecule's Hf 4f by 0.22 eV.", "doubts_on_the_structure": ["Each line's atom is described by its bonds in the structure that was used."], "not_calculated": "The lines of 1 further sort of atom in or beside the species.", "substrate": {"about": "Its own lines are of a hole on one atom near the clean slab's middle, which is only 5 Å under its outermost atoms, moved by their initial-state shifts to the mean of that element's atoms there.", "binding_energy_eV": {"Zr 3d5/2": {"r²SCAN": 186.62, "HSE06": 186.68, "PBEsol": 186.25}, "O 1s": {"r²SCAN": 535.02, "HSE06": 535.05, "PBEsol": 535.13}}, "standard_deviation_of_those_atoms'_levels_in_r²SCAN_eV": {"Zr": 0.03, "O": 0.14}, "electronic_permittivity_in_the_slab's_middle_in_r²SCAN": 4.6, "change_of_the_vacuum_level_from_the_clean_face's_in_r²SCAN_eV": 0.69}, "lines": [{"line": "Hf 4f7/2", "atom": "Hf1", "which_is": "Hf in Cl2HHfO, bonded to O and 2 Cl, and to 3 O of the surface", "atoms_like_it_with_itself": 1, "bond_lengths_ang": {"O": [2.03], "Cl": [2.39, 2.45], "surface O": [2.07, 2.11, 2.14]}, "height_over_the_clean_face's_outermost_heavy_atom_ang": 1.0, "binding_energy_eV": {"r²SCAN": 21.76, "HSE06": 21.79, "PBEsol": 21.34}, "shifts": [{"from": "free HfCl4's Hf bonded to 4 Cl", "eV": {"r²SCAN": -2.51, "HSE06": -2.48, "PBEsol": -2.55}, "initial-state_part_in_r²SCAN_eV": -1.44, "final-state_part_in_r²SCAN_eV": -1.07}], "in_r²SCAN": {"bader_charge_without_and_with_the_hole_e": [2.58, 2.68], "species'_gain_of_bader_electrons_with_the_hole": 0.42, "correction_for_the_hole's_images_already_included_eV": 3.32}}, {"line": "O 1s", "atom": "O2", "which_is": "O in Cl2HHfO, bonded to H and Hf, and to Zr of the surface", "atoms_like_it_with_itself": 1, "bond_lengths_ang": {"H": [0.96], "Hf": [2.03], "surface Zr": [2.22]}, "height_over_the_clean_face's_outermost_heavy_atom_ang": 0.8, "binding_energy_eV": {"r²SCAN": 537.02, "HSE06": 537.05, "PBEsol": 536.99}, "shifts": [{"from": "the substrate's own line", "eV": {"r²SCAN": 2.0, "HSE06": 2.0, "PBEsol": 1.86}, "initial-state_part_in_r²SCAN_eV": 0.68, "final-state_part_in_r²SCAN_eV": 1.32}, {"from": "free H2O's O bonded to 2 H", "eV": {"r²SCAN": -2.88, "HSE06": -2.85, "PBEsol": -2.91}, "initial-state_part_in_r²SCAN_eV": 0.32, "final-state_part_in_r²SCAN_eV": -3.2}], "in_r²SCAN": {"bader_charge_without_and_with_the_hole_e": [-1.32, -0.8], "species'_gain_of_bader_electrons_with_the_hole": 0.22, "correction_for_the_hole's_images_already_included_eV": 3.25}}, {"line": "Cl 2p3/2", "atom": "Cl3", "which_is": "Cl in Cl2HHfO, bonded to Hf", "atoms_like_it_with_itself": 2, "bond_lengths_ang": {"Hf": [2.45]}, "hydrogen_bonds": ["accepted from O, 2.59 Å from the H"], "height_over_the_clean_face's_outermost_heavy_atom_ang": 2.0, "binding_energy_eV": {"r²SCAN": 203.26, "HSE06": 203.29, "PBEsol": 203.26}, "shifts": [{"from": "free HfCl4's Cl bonded to Hf", "eV": {"r²SCAN": -2.87, "HSE06": -2.86, "PBEsol": -2.87}, "initial-state_part_in_r²SCAN_eV": -1.76, "final-state_part_in_r²SCAN_eV": -1.11}], "in_r²SCAN": {"bader_charge_without_and_with_the_hole_e": [-0.7, 0.05], "species'_gain_of_bader_electrons_with_the_hole": 0.19, "range_of_the_like_atoms'_initial-state_shifts_from_this_one_eV": [0.0, 0.06], "correction_for_the_hole's_images_already_included_eV": 3.43}}, {"line": "O 1s", "atom": "O4", "which_is": "surface O bonded to H and 2 Zr, and to Hf of the species", "atoms_like_it_with_itself": 1, "bond_lengths_ang": {"H": [0.97], "Zr": [2.23, 2.46], "species Hf": [2.14]}, "height_over_the_clean_face's_outermost_heavy_atom_ang": 0.2, "binding_energy_eV": {"r²SCAN": 537.09, "HSE06": 537.13, "PBEsol": 537.06}, "shifts": [{"from": "the substrate's own line", "eV": {"r²SCAN": 2.07, "HSE06": 2.09, "PBEsol": 1.93}, "initial-state_part_in_r²SCAN_eV": 0.99, "final-state_part_in_r²SCAN_eV": 1.08}], "in_r²SCAN": {"bader_charge_without_and_with_the_hole_e": [-1.39, -0.88], "correction_for_the_hole's_images_already_included_eV": 3.15}}, {"line": "Zr 3d5/2", "atom": "Zr5", "which_is": "surface Zr bonded to 6 O, and to O of the species", "atoms_like_it_with_itself": 1, "bond_lengths_ang": {"O": [2.08, 2.1, 2.13, 2.13, 2.19, 2.28], "species O": [2.22]}, "height_over_the_clean_face's_outermost_heavy_atom_ang": -1.1, "binding_energy_eV": {"r²SCAN": 186.86, "HSE06": 186.94, "PBEsol": 186.46}, "shifts": [{"from": "the substrate's own line", "eV": {"r²SCAN": 0.24, "HSE06": 0.27, "PBEsol": 0.21}, "initial-state_part_in_r²SCAN_eV": 0.07, "final-state_part_in_r²SCAN_eV": 0.17}], "in_r²SCAN": {"bader_charge_without_and_with_the_hole_e": [2.69, 2.75], "correction_for_the_hole's_images_already_included_eV": 3.0}}, {"line": "O 1s", "atom": "O6", "which_is": "surface O bonded to H and 2 Zr", "atoms_like_it_with_itself": 1, "bond_lengths_ang": {"H": [0.99], "Zr": [2.13, 2.19]}, "hydrogen_bonds": ["donated to O, 1.78 Å from the H"], "height_over_the_clean_face's_outermost_heavy_atom_ang": -0.2, "binding_energy_eV": {"r²SCAN": 536.08, "HSE06": 536.12, "PBEsol": 536.09}, "shifts": [{"from": "the substrate's own line", "eV": {"r²SCAN": 1.06, "HSE06": 1.07, "PBEsol": 0.95}, "initial-state_part_in_r²SCAN_eV": 0.17, "final-state_part_in_r²SCAN_eV": 0.89}], "in_r²SCAN": {"bader_charge_without_and_with_the_hole_e": [-1.32, -0.81], "correction_for_the_hole's_images_already_included_eV": 3.04}}, {"line": "O 1s", "atom": "O7", "which_is": "surface O bonded to 2 Zr, and to Hf of the species", "atoms_like_it_with_itself": 2, "bond_lengths_ang": {"Zr": [2.08, 2.1], "species Hf": [2.11]}, "height_over_the_clean_face's_outermost_heavy_atom_ang": -0.8, "binding_energy_eV": {"r²SCAN": 534.88, "HSE06": 534.91, "PBEsol": 534.99}, "shifts": [{"from": "the substrate's own line", "eV": {"r²SCAN": -0.14, "HSE06": -0.14, "PBEsol": -0.14}, "initial-state_part_in_r²SCAN_eV": -0.3, "final-state_part_in_r²SCAN_eV": 0.16}], "in_r²SCAN": {"bader_charge_without_and_with_the_hole_e": [-1.31, -0.81], "range_of_the_like_atoms'_initial-state_shifts_from_this_one_eV": [0.0, 0.25], "correction_for_the_hole's_images_already_included_eV": 3.07}}], "agreement_of_the_functionals": {"shifts_whose_sign_they_agree_on": 8, "shifts_whose_sign_they_disagree_on": 0, "their_mean_span": "0.08 eV, or 5% of the shifts' mean size"}, "clean_face's_top_atoms'_binding_energies_in_r²SCAN_eV": ["O bonded to H and 2 Zr, 0.0 Å deep: 536.23", "Zr bonded to 6 O, 1.2 Å deep: 186.58", "Zr bonded to 7 O, 1.5 Å deep: 186.75", "O bonded to 2 Zr, 0.3 Å deep: 534.55", "O bonded to 3 Zr, 1.8 Å deep: 534.93", "O bonded to 4 Zr, 2.6 Å deep: 535.42", "O bonded to H and 2 Zr, 0.7 Å deep: 536.41"], "structure": {"about": "In Å, with z along the outward normal. The atoms with lines are numbered, and the rest of the species and the slab's nearest atoms follow.", "cell_ang": [[10.255, 0.0, 0.0], [0.0, 10.464, 0.0], [0.0, 0.0, 25.0]], "atoms": ["Hf1 0.00 0.00 0.00", "O2 -1.78 0.96 -0.17", "Cl3 -0.82 -2.07 1.02", "O4 1.60 -1.18 -0.80", "Zr5 -2.61 0.28 -2.12", "O6 -4.33 1.29 -1.22", "O7 -0.80 -0.75 -1.81", "Cl 0.82 1.06 1.98", "H -2.36 1.42 0.45", "H 1.96 -1.99 -0.41", "H -4.97 0.55 -1.19", "O 1.07 1.28 -1.23", "O -1.40 1.82 -2.81", "Zr 0.29 -2.38 -2.49", "O -3.25 -1.16 -3.54", "Zr -4.83 2.90 -2.52", "O -3.50 -1.29 -1.00", "Zr 2.59 0.21 -2.24", "O -3.73 1.38 -3.78", "H -3.03 -1.80 -0.32", "O 1.20 -3.73 -1.28", "O -3.48 3.83 -1.11", "O 4.24 -0.78 -1.77", "O 1.86 -1.21 -3.52", "O -6.58 1.87 -2.76", "O -0.46 -1.66 -4.45", "H -3.75 3.88 -0.18", "O -1.42 -3.42 -2.79", "Zr -4.81 -2.31 -2.43", "Zr -2.16 2.48 -4.76", "H 1.91 3.42 -0.30", "Zr -4.39 -0.16 -5.16"]}, "run_times": ["the ground state of a slab in VASP, in PBEsol and then r²SCAN and then HSE06, with its answer to a field (124 atoms): 2,786 s on 16 vCPUs (AMD EPYC).", "a core hole of a slab in VASP, in PBEsol and then r²SCAN and then HSE06, 7 runs (124 atoms): 1,379 to 2,623 s each on 16 vCPUs (AMD EPYC, Intel Xeon)."]}